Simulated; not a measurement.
{"formula": "ZnO", "space_group": "R3m", "property": "Pockels effect", "method": {"name": "r²SCAN perturbation theory for χ⁽²⁾, the Raman tensors, the Born charges and the vibrations at Γ, in a clamped cell at 0 K and at low optical frequency", "program": "The DFT code, with our own scripts for combining those by Veithen, Gonze and Ghosez's formula", "known_error": "In our tests on three crystals whose gaps in r²SCAN are under 1.5 eV, CdSe's r was 0.9 times the measured one, GaAs's 1.4 times, and CuCl's had the wrong sign."}, "notes": ["r is in Voigt's notation, with x along a and z along c. Symmetry gives the entries that aren't listed, and all change sign in the inverted crystal.", "Each largest value is over all polarisations of the light and directions of the field. The field's sense, which isn't given, is the one that makes r positive, and its parts' signs follow that.", "A field E changes the refractive index n by −n³rE/2.", "r²SCAN can make the gap of an oxide of Zn far too narrow and the electrons' response too large, as in our tests it made ZnO's d₃₃ three times what Zu et al. (arXiv:2304.14532) measured.", "The remaining notes are on the crystal's structure and ground state.", "The gap of an oxide of Zn, Cd, In or tetravalent Sn in r²SCAN is often half the real one."], "values": {"largest_r_pm_per_V": 4.18, "largest_n3r_pm_per_V": 39.2, "largest_n3r_over_the_permittivity_along_the_field_pm_per_V": 4.12, "of_the_largest_r": {"light_polarised": "along c", "field": "along c", "electrons_part_pm_per_V": 4.81, "ions_part_pm_per_V": -0.63, "clamped_permittivity_along_the_field": 9.5, "vibrations_that_give_most": [{"frequency_cm-1": 381, "part_pm_per_V": -0.63, "kinetic_energy": "80% on O and 20% on Zn"}]}, "r_pm_per_V": {"r33": 4.18, "r13": -2.16, "r51": -1.91, "r22": 1.02}, "electrons_parts_pm_per_V": {"r33": 4.81, "r13": -2.09, "r51": -2.07, "r22": 1.06}, "ions_parts_pm_per_V": {"r33": -0.63, "r13": -0.07, "r51": 0.16, "r22": -0.04}, "refractive_indices_for_light_polarised": {"across c": 2.099, "along c": 2.109}}, "measured": ["Measured on ZnO (zincite, P63mc): refractive index 2.013 (single crystal, at 589 nm, in the basal plane, natural mineral, often Mn-bearing).", "Measured on ZnO (zincite, P63mc): refractive index 2 (at 656.3 nm, along c).", "Measured on ZnO (zincite, P63mc): refractive index 2.004 (at 589 nm, in the basal plane).", "Measured on ZnO (wurtzite, P63mc): refractive index 2 (single crystal, at 600 nm, in the basal plane)."], "structure": {"cell": {"a": 3.229, "c": 23.531}, "sites": [["Zn", "3a", 0, 0, 0], ["Zn", "3a", 0, 0, 0.2221], ["Zn", "3a", 0, 0, 0.4444], ["O", "3a", 0, 0, 0.0839], ["O", "3a", 0, 0, 0.3062], ["O", "3a", 0, 0, 0.5283]], "relaxed_in": "r²SCAN", "starting_structure": "a calculated one from the Open Quantum Materials Database"}, "ground_state": {"method": "r²SCAN", "program": "dft", "energy_above_hull_meV_per_atom": 0, "magnetic_order": "none"}, "notes_on_the_results": {"notes": ["The electrons' response keeps r²SCAN's own gap, which is about 1.2 eV on its k-mesh, though a mesh can miss the band edges. The cell is clamped, as above its acoustic resonances, so the part that a piezoelectric strain adds is left out.", "The product n³r is largest for about the same light and field as r.", "The ratio of n³r to the clamped permittivity along the field is largest for about the same light and field as r."]}, "run_times": {"this_property": ["r²SCAN DFPT Raman tensors and χ⁽²⁾ with their ground state (6 atoms, 7×7×7 k-mesh, 13×13×13 k-mesh for the density and further k-points of its own for the field's response): 3.6 min on 16 vCPUs (AMD EPYC).", "r²SCAN DFPT Γ-point phonons, permittivity and Born charges with their ground state (6 atoms, 432 k-points, 1,024-point k-mesh for the density and further k-points of its own for the field's response): 48 s on 16 vCPUs (AMD EPYC).", "Together these used 71 vCPU-minutes."]}}